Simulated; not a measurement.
{"property": "hyperfine couplings of a paramagnetic defect, as ESR and ENDOR would see them", "host": "wurtzite AlN", "formula": "AlN", "defect": "O on a site of N next to O on a site of N", "symbol": "O_N–O_N", "charge": -1, "spin_S": "1/2", "method": "Every coupling is calculated by DFT, and not measured, in the plane-wave PAW program VASP 6.6.1 (a patched build), with the tensors as in Szász, Hornos, Marsman and Gali (Phys. Rev. B 88, 075202). Each is under its method's name: the screened hybrid HSE06; DD-PBE0, an unscreened hybrid with a share of 1/ε∞ = 0.236 of exact exchange (with ε∞ from r²SCAN in our DFT code); the meta-GGA r²SCAN; or the GGA PBEsol. With less exact exchange a trapped carrier tends to spread further. The cell has 160 sites, on r²SCAN's lattice from our DFT code, with the Γ point alone, a cutoff of 400 eV and the PAW files Al_GW, N and O. The starting structure and the spin came from an earlier search over sites, shapes and spins, in r²SCAN and HSE06 in our DFT code. HSE06 relaxed it at that spin, aiming at forces under 0.05 eV/Å. Each method was then made self-consistent at that one structure and spin, from HSE06's orbitals. To show the one k-point's error, which is probably smaller in the hybrids, PBEsol was also run on a 2×2×2 Monkhorst–Pack mesh. The contact term includes VASP's perturbative term for the core's polarisation at N and O, which VASP finds with a GGA's potential in every method. It leaves out the frozen core's polarisation at Al. The calculation is scalar-relativistic, with no spin–orbit coupling, and so has no g shift and no orbital term. It has no vibrations either. Nuclear spins, moments and abundances are from EasySpin's table, after Stone (IAEA INDC(NDS)-0658 and 0650).", "lab_check": "For nuclei other than transition-metal guests' own, the method passed its check against 73 measured couplings of 45 centres: HSE06's median error in a coupling's size was 7%, with 65 within 30%. DD-PBE0's was 7%, r²SCAN's 10% and PBEsol's 19%. HSE06's median error in 16 measured quadrupole couplings' sizes was 8%, and 58 of 71 centres had the point group of their source's model. Signs weren't checked, and many of the measured values were read from abstracts or from others' tables. Another 8 measured centres have no finished calculation.", "known_error": "In tests in HSE06 on a few centres, the largest coupling of the atom with the most spin changed by up to 7% in a cell twice as large (5 centres, in SiC, AlN, Si₃N₄ and HfO₂), by up to 3% with a higher cutoff and finer grids (9 centres), and by under 1% when relaxed further (10). In the first two of those tests, weaker couplings changed by up to 11% and 6%. All of those were at the Γ point. For five more centres in smaller cells of InGaZnO₄, In₂O₃ and ZnO, three of them at a mean-value point, the higher cutoff and finer grids changed none by over 4%. In narrower gaps the spin reaches further, and the errors are larger: for Se⁺ in Si, in PBEsol, 512 sites on a mesh changed the nearest Si's coupling by about 20%, and a weaker one by over a factor of two. Each PAW file was tested on a few small radicals or free ions, against all-electron X2C in PySCF in the same functional, with the coupling's operator by our own code. Each isotope below has VASP's error in a for the worst test with s-like spin, and for the worst with pure p or d spin, whose a comes from polarisation alone, where there was such a test. Those errors are percentages of the all-electron HSE06 value, and a positive one lies on the side away from zero. With p or d spin, much of r²SCAN's and PBEsol's difference from HSE06 in a is this error in the core's treatment, so b and the atoms' spins compare the functionals more fairly. The field gradients weren't tested in that way. Quadrupole couplings of B, Zn, Ga, Ge and In may be somewhat off. Searching 61 defects again, with three times the random moves, found a lower state at 7 of their 183 stable charges (4%).", "definitions": "Couplings are for H = S·A·I, with the state's whole spin S, and include the sign of the isotope's magnetic moment. The isotropic part a is the contact term. The axial part b is half of the dipolar principal value of largest size, so an axial tensor has a + 2b along its axis and a − b across it. At g = 2, 28.0 MHz splits a line by 1 mT. Vzz is the electric field gradient's principal value of largest size, and η is |Vxx − Vyy|/|Vzz|. In the methods other than HSE06, b and Vzz are from the principal values whose axes lie nearest to HSE06's. An atom's spin is the net spin, in electrons, of all the space that is nearer to it than to any other atom, so a vacancy's is shared among its neighbours. The parts by angular momentum are those within its PAW sphere, which misses much of a diffuse orbital and can take in some of a neighbour's. Places are in Å from the defect's middle. They and the axes are in the Cartesian frame of the primitive cell below. A small v is a vacancy.", "notes": ["In the search this charge was never the lowest, at any Fermi level in the gap, so it would be seen only out of equilibrium, as after light or irradiation.", "The quadrupole coupling of Al may be somewhat too small, through its PAW file."], "structure_in_HSE06": {"in_words": "One O lies between the sites, with 3 Al at 1.80 to 1.91 Å. One O lies 0.33 Å from a 4-fold site of N, with 3 Al at 1.79 to 1.85 Å. A 4-fold site of N is empty, 1.12 Å from the O and 3.41 Å from the O. Those two atoms are 2.50 Å apart. Of the host's other atoms, these have drawn together: Al–Al from 3.11 to 2.54 Å.", "atoms_as_element_x_y_z_spin": ["O -0.50 0.21 -0.28 0.03", "O 1.95 -0.05 0.11 0.00", "Al -0.43 -1.20 0.84 0.16", "Al -1.46 1.52 0.73 0.19", "Al 3.28 -1.06 0.76 0.00", "Al -1.34 -0.13 -1.84 0.01", "Al 1.66 1.67 0.73 0.00", "Al 1.63 -0.16 -1.71 0.00", "Al -2.96 -1.07 0.89 0.16", "N 0.12 2.60 0.21 0.00", "N 0.16 -1.11 -2.41 0.00"]}, "spin_on_all_atoms_by_element": {"HSE06": {"Al": 0.68, "N": 0.29, "O": 0.03}, "DD-PBE0": {"Al": 0.68, "N": 0.29, "O": 0.03}, "r²SCAN": {"Al": 0.67, "N": 0.3, "O": 0.03}, "PBEsol": {"Al": 0.67, "N": 0.3, "O": 0.03}, "PBEsol on the mesh": {"Al": 0.67, "N": 0.3, "O": 0.03}}, "isotopes": {"¹⁷O": {"I": "5/2", "γ/2π_MHz/T": -5.774, "Q_barn": -0.0256, "natural_abundance_percent": 0.038, "tests_on_radicals": {"with s-like spin": {"all_electron_a_in_HSE06_MHz": -275, "VASP's_error_percent": {"HSE06": 3, "r²SCAN": 15, "PBEsol": 6}}, "with pure p spin": {"all_electron_a_in_HSE06_MHz": -58.8, "VASP's_error_percent": {"HSE06": 5, "r²SCAN": 69, "PBEsol": 19}}, "VASP's_error_in_b_in_HSE06_percent": 2}}, "²⁷Al": {"I": "5/2", "γ/2π_MHz/T": 11.103, "Q_barn": 0.1466, "natural_abundance_percent": 100.0, "tests_on_radicals": {"with s-like spin": {"all_electron_a_in_HSE06_MHz": 640, "VASP's_error_percent": {"HSE06": -1, "r²SCAN": -5, "PBEsol": 0}}, "with pure p spin": {"all_electron_a_in_HSE06_MHz": -118, "VASP's_error_percent": {"HSE06": 4, "r²SCAN": 11, "PBEsol": -4}}, "VASP's_error_in_b_in_HSE06_percent": 0}}, "¹⁴N": {"I": "1", "γ/2π_MHz/T": 3.078, "Q_barn": 0.02044, "natural_abundance_percent": 99.632, "tests_on_radicals": {"with s-like spin": {"all_electron_a_in_HSE06_MHz": 127, "VASP's_error_percent": {"HSE06": 2, "r²SCAN": 13, "PBEsol": 5}}, "with pure p spin": {"all_electron_a_in_HSE06_MHz": 26.2, "VASP's_error_percent": {"HSE06": 6, "r²SCAN": 67, "PBEsol": 22}}, "VASP's_error_in_b_in_HSE06_percent": 3}}}, "about_the_shells": "No symmetry was imposed on the runs. The approximate point group has those of the crystal's operations that keep the nearby atoms within 0.07 Å (0.2 Å in a flexible network, if its bonds match), and the main spins and their couplings within 15%, in HSE06 or on a mesh if one was run. Spins and tensors are averaged over it, since the supercell and its k-point often have less symmetry than the defect. Where they split like nuclei by more than that, the group found is too low. A shell is the nuclei of one element that lie about as far from the defect's middle and whose principal values match within about 5% of the largest, by symmetry or by chance. Its values are their mean, and its place, neighbours and axis are those of one of them. Only the defect's own atoms, those with the most spin and the most strongly coupled are given, and none that lies nearly as close to the defect's image in the next cell. The values are for one frozen structure, whose spin can be gathered on fewer atoms than ESR finds. A real centre that hops or tunnels between like distortions shows their average, and one on another of the host's sites may differ.", "approximate_point_group": "C1", "shells": [{"nucleus": "¹⁷O", "count": 1, "role": "the defect's own", "place_Å": "-0.50 0.21 -0.28", "from_the_nearest_atom_with_the_most_spin_Å": 1.91, "neighbours": "3 Al at 1.80 to 1.91 Å", "spin_on_each_atom": {"HSE06": 0.026, "DD-PBE0": 0.027, "r²SCAN": 0.023, "PBEsol": 0.027, "PBEsol on the mesh": 0.029}, "spin_in_its_sphere_in_HSE06": {"s": 0.001, "p": 0.015}, "isotropic_a_MHz": {"PBEsol": -14.7, "PBEsol on the mesh": -10.9}, "core's_part_of_a_in_HSE06_MHz": 2.68, "axial_b_MHz": {"HSE06": -5.25, "DD-PBE0": -5.25, "r²SCAN": -5.23, "PBEsol": -4.11, "PBEsol on the mesh": -4.79}, "principal_values_in_HSE06_MHz": [-19.9, -5.31, -2.94], "axis_of_b_in_HSE06": "0.69 -0.65 -0.31", "quadrupole_coupling_eQVzz/h_MHz": {"HSE06": 2.97, "DD-PBE0": 2.96, "r²SCAN": 2.83, "PBEsol": 2.64, "PBEsol on the mesh": 2.77}, "η_in_HSE06": 0.54}, {"nucleus": "¹⁷O", "count": 1, "role": "the defect's own", "caution": "Some of these results are doubtful; see the notes after them.", "place_Å": "1.95 -0.05 0.11", "from_the_nearest_atom_with_the_most_spin_Å": 3.8, "neighbours": "3 Al at 1.79 to 1.85 Å", "spin_on_each_atom": {"HSE06": 0.002, "DD-PBE0": 0.002, "r²SCAN": 0.002, "PBEsol": 0.004, "PBEsol on the mesh": 0.003}, "spin_in_its_sphere_in_HSE06": {"s": 0.001}, "isotropic_a_MHz": {"HSE06": -6.12, "DD-PBE0": -6.17, "r²SCAN": -6.13, "PBEsol": -13.6, "PBEsol on the mesh": -6.85}, "core's_part_of_a_in_HSE06_MHz": -0.13, "axial_b_MHz": {"HSE06": -0.13, "DD-PBE0": -0.14, "r²SCAN": -0.15, "PBEsol": -0.14, "PBEsol on the mesh": -0.31}, "principal_values_in_HSE06_MHz": [-6.39, -6.01, -5.96], "axis_of_b_in_HSE06": "0.93 0.33 -0.17", "quadrupole_coupling_eQVzz/h_MHz": {"HSE06": 3.03, "DD-PBE0": 3.01, "r²SCAN": 2.93, "PBEsol": 2.79, "PBEsol on the mesh": 2.79}, "η_in_HSE06": 0.21, "notes_on_the_results": {"caution": ["Between the one k-point and the mesh, PBEsol differs by over a third in this shell's largest hyperfine coupling, so every method is rough there."]}}, {"nucleus": "²⁷Al", "count": 1, "role": "the one with the most spin in HSE06", "place_Å": "-1.46 1.52 0.73", "neighbours": "1 O at 1.91 Å and 3 N at 1.93 to 1.98 Å", "spin_on_each_atom": {"HSE06": 0.188, "DD-PBE0": 0.187, "r²SCAN": 0.191, "PBEsol": 0.153, "PBEsol on the mesh": 0.165}, "spin_in_its_sphere_in_HSE06": {"s": 0.022, "p": 0.034, "d": 0.011}, "isotropic_a_MHz": {"HSE06": 208, "DD-PBE0": 208, "r²SCAN": 214, "PBEsol": 194, "PBEsol on the mesh": 196}, "axial_b_MHz": {"HSE06": 15.2, "DD-PBE0": 15.1, "r²SCAN": 15.6, "PBEsol": 11.8, "PBEsol on the mesh": 13.0}, "principal_values_in_HSE06_MHz": [239, 193, 193], "axis_of_b_in_HSE06": "0.58 0.81 0.00", "quadrupole_coupling_eQVzz/h_MHz": {"HSE06": -2.67, "DD-PBE0": -2.66, "r²SCAN": -2.69, "PBEsol": -2.57, "PBEsol on the mesh": -2.5}, "η_in_HSE06": 0.43}, {"nucleus": "²⁷Al", "count": 1, "place_Å": "-0.43 -1.20 0.84", "from_the_nearest_atom_with_the_most_spin_Å": 2.9, "neighbours": "1 O at 1.80 Å, 2 N at 1.90 to 1.91 Å and 1 Al at 2.54 Å", "spin_on_each_atom": {"HSE06": 0.162, "DD-PBE0": 0.162, "r²SCAN": 0.164, "PBEsol": 0.159, "PBEsol on the mesh": 0.149}, "spin_in_its_sphere_in_HSE06": {"s": 0.021, "p": 0.045, "d": 0.008}, "isotropic_a_MHz": {"HSE06": 196, "DD-PBE0": 196, "r²SCAN": 203, "PBEsol": 177, "PBEsol on the mesh": 180}, "axial_b_MHz": {"HSE06": 20.4, "DD-PBE0": 20.4, "r²SCAN": 20.9, "PBEsol": 20.0, "PBEsol on the mesh": 17.8}, "principal_values_in_HSE06_MHz": [237, 178, 174], "axis_of_b_in_HSE06": "0.89 0.43 -0.12", "quadrupole_coupling_eQVzz/h_MHz": {"HSE06": -3.46, "DD-PBE0": -3.44, "r²SCAN": -3.3, "PBEsol": -3.15, "PBEsol on the mesh": -3.24}, "η_in_HSE06": 0.34}, {"nucleus": "²⁷Al", "count": 1, "place_Å": "-2.96 -1.07 0.89", "from_the_nearest_atom_with_the_most_spin_Å": 3.0, "neighbours": "3 N at 1.94 to 1.98 Å and 1 Al at 2.54 Å", "spin_on_each_atom": {"HSE06": 0.162, "DD-PBE0": 0.162, "r²SCAN": 0.156, "PBEsol": 0.15, "PBEsol on the mesh": 0.152}, "spin_in_its_sphere_in_HSE06": {"s": -0.007, "p": 0.021, "d": 0.022}, "isotropic_a_MHz": {"HSE06": -70.9, "DD-PBE0": -69.8, "r²SCAN": -76.6, "PBEsol": -31.7, "PBEsol on the mesh": -31.4}, "axial_b_MHz": {"HSE06": 12.4, "DD-PBE0": 12.4, "r²SCAN": 12.6, "PBEsol": 10.4, "PBEsol on the mesh": 10.5}, "principal_values_in_HSE06_MHz": [-86.8, -79.9, -46.1], "axis_of_b_in_HSE06": "-0.36 0.92 -0.12", "quadrupole_coupling_eQVzz/h_MHz": {"HSE06": -9.33, "DD-PBE0": -9.3, "r²SCAN": -9.16, "PBEsol": -8.65, "PBEsol on the mesh": -8.91}, "η_in_HSE06": 0.38}, {"nucleus": "²⁷Al", "count": 1, "place_Å": "-2.99 4.32 0.75", "from_the_nearest_atom_with_the_most_spin_Å": 3.2, "neighbours": "4 N at 1.87 to 1.90 Å", "spin_on_each_atom": {"HSE06": 0.009, "DD-PBE0": 0.009, "r²SCAN": 0.01, "PBEsol": 0.01, "PBEsol on the mesh": 0.011}, "spin_in_its_sphere_in_HSE06": {"s": 0.003, "p": 0.003, "d": 0.001}, "isotropic_a_MHz": {"DD-PBE0": 28.4, "r²SCAN": 29.6, "PBEsol": 35.8, "PBEsol on the mesh": 35.6}, "axial_b_MHz": {"HSE06": 1.48, "DD-PBE0": 1.49, "r²SCAN": 1.53, "PBEsol": 1.33, "PBEsol on the mesh": 1.4}, "principal_values_in_HSE06_MHz": [31.2, 26.9, 26.7], "axis_of_b_in_HSE06": "0.19 0.82 0.54", "quadrupole_coupling_eQVzz/h_MHz": {"HSE06": 2.17, "DD-PBE0": 2.17, "r²SCAN": 2.1, "PBEsol": 2.06, "PBEsol on the mesh": 1.96}, "η_in_HSE06": 0.87}, {"nucleus": "²⁷Al", "count": 1, "place_Å": "-6.10 -1.08 0.77", "from_the_nearest_atom_with_the_most_spin_Å": 5.32, "neighbours": "4 N at 1.85 to 1.90 Å", "spin_on_each_atom": {"HSE06": 0.009, "DD-PBE0": 0.009, "r²SCAN": 0.009, "PBEsol": 0.01, "PBEsol on the mesh": 0.009}, "spin_in_its_sphere_in_HSE06": {"s": 0.003, "p": 0.003, "d": 0.001}, "isotropic_a_MHz": {"PBEsol": 35.7, "PBEsol on the mesh": 25.6}, "axial_b_MHz": {"HSE06": 1.38, "DD-PBE0": 1.38, "r²SCAN": 1.44, "PBEsol": 1.27, "PBEsol on the mesh": 1.4}, "principal_values_in_HSE06_MHz": [31.0, 27.0, 26.8], "axis_of_b_in_HSE06": "0.66 0.48 -0.58", "quadrupole_coupling_eQVzz/h_MHz": {"HSE06": -3.22, "DD-PBE0": -3.22, "r²SCAN": -3.07, "PBEsol": -2.97, "PBEsol on the mesh": -3.03}, "η_in_HSE06": 0.78}, {"nucleus": "¹⁴N", "count": 1, "place_Å": "-2.98 2.55 0.15", "from_the_nearest_atom_with_the_most_spin_Å": 1.93, "neighbours": "4 Al at 1.87 to 1.93 Å", "spin_on_each_atom": {"HSE06": 0.049, "DD-PBE0": 0.049, "r²SCAN": 0.05, "PBEsol": 0.046, "PBEsol on the mesh": 0.045}, "spin_in_its_sphere_in_HSE06": {"s": 0.009, "p": 0.023}, "isotropic_a_MHz": {"HSE06": 27.2, "DD-PBE0": 27.2, "r²SCAN": 28.8, "PBEsol": 28.6, "PBEsol on the mesh": 27.4}, "core's_part_of_a_in_HSE06_MHz": -1.27, "axial_b_MHz": {"HSE06": 1.85, "DD-PBE0": 1.85, "r²SCAN": 1.93, "PBEsol": 1.61, "PBEsol on the mesh": 1.57}, "principal_values_in_HSE06_MHz": [30.9, 25.5, 25.3], "axis_of_b_in_HSE06": "-0.25 0.95 -0.18", "quadrupole_coupling_eQVzz/h_MHz": {"HSE06": 0.2, "DD-PBE0": 0.2, "r²SCAN": 0.22, "PBEsol": 0.2, "PBEsol on the mesh": 0.2}, "η_in_HSE06": 0.66}], "agreement_between_methods": {"about": "Each is against HSE06. The overlap is 1 − Σ|s − s′|/Σ(|s| + |s′|) over all atoms, and is 1 where their spins are the same. The counts and the mean are over the shells above that have a principal value of 5 MHz or more in HSE06, and the mean is of the changes' sizes, in the principal value whose axis lies nearest to that of HSE06's largest. DD-PBE0 has nearly HSE06's share of exact exchange in this host, so their agreement is little test.", "DD-PBE0": {"overlap_of_the_atoms'_spins": 1.0, "shells_with_the_same_sign_of_a": "8 of 8", "same_strongest_shell": true, "mean_change_in_the_largest_principal_value_percent": 1}, "r²SCAN": {"overlap_of_the_atoms'_spins": 0.98, "shells_with_the_same_sign_of_a": "8 of 8", "same_strongest_shell": true, "mean_change_in_the_largest_principal_value_percent": 5}, "PBEsol": {"overlap_of_the_atoms'_spins": 0.93, "shells_with_the_same_sign_of_a": "8 of 8", "same_strongest_shell": true, "mean_change_in_the_largest_principal_value_percent": 31}}, "host_crystal": {"space_group": "P6_3mc", "primitive_cell_Å": ["3.1071 0.0000 0.0000", "-1.5536 2.6908 0.0000", "0.0000 0.0000 4.9789"], "supercell_matrix": [[-4, 0, 0], [1, -2, 2], [2, 5, 0]], "nearest_image_Å": 12.4}, "run_times": ["a rough start in PBEsol or PBEsol+U, an HSE06 relaxation, and the couplings in HSE06 and then in the three other methods, and in PBEsol on a mesh, in VASP (160 atoms): 3,230 s on 16 vCPUs (AMD EPYC)."]}